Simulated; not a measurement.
{"formula": "Pd3Pb2Se2", "space_group": "R-3m", "property": "surface energy and work function", "of": {"face": "(0 1 -1 2)", "terminations": ["PdPb2, with Se at 1.81 Å beneath it as cut", "Se, with 2 Pd at 0.31 Å beneath it as cut"]}, "method": {"name": "r²SCAN on a slab", "program": "dft", "known_error": "In our r²SCAN tests, work functions were 0.2 eV too low on average and up to 0.7 (37 faces of 16 crystals), and five elements' mean surface energies within 21% of measurement; compounds' are untested."}, "notes": ["The surface stress is rough: in our test on one face of a metal, it went from 0.8 to 1.9 N/m with the mesh and the thickness.", "The cut breaks 11.1 Pd–Pb (2.99 to 3.00 Å), 5.6 Pd–Pd (3.00 Å), 2.8 Pb–Se (3.13 Å) and 2.8 Pd–Se (2.46 Å) bonds per nm², besides 8.4 Pb–Se (3.53 Å) contacts, for the two new faces together.", "The slab's two sides differ, so its energy and stress are their means, and any pair of numbers is in the order of the terminations.", "The slab is bare and stoichiometric. A learned potential (PET-OMat) chose its cut and starting positions, from which r²SCAN relaxed it, with its middle held. A reconstruction may have been missed, and no other thickness was tried.", "The values leave out spin–orbit coupling.", "The remaining notes are on the crystal's structure and ground state.", "A real form can lie above another if it is made at high pressure or temperature. DFT can also misrank two forms, as r²SCAN puts rutile above anatase, and hcp Co above bcc."], "caution": "The crystal's structure or ground state is in some doubt; see the notes after the results.", "values": {"mean_surface_energy_J_per_m2": 0.79, "work_function_eV": [3.62, 5.5], "mean_tensile_surface_stress_averaged_over_directions_N_per_m": 1.1, "outer_atoms_move_out_from_slab_middle_A": [{"Pd": -0.19, "Pb": -0.15}, {"Se": -0.03}]}, "structure": {"cell": {"a": 6.002, "c": 14.629}, "sites": [["Pd", "9d", 0.5, 0, 0.5], ["Pb", "3a", 0, 0, 0], ["Pb", "3b", 0, 0, 0.5], ["Se", "6c", 0, 0, 0.2863]], "relaxed_in": "r²SCAN", "starting_structure": "a calculated one from the Materials Project", "slab": {"atoms": 28, "thickness_A": 16.9, "surface_cell": {"a": 5.98, "b": 6.0, "gamma": 90.0}}}, "ground_state": {"method": "r²SCAN", "program": "dft", "energy_above_hull_meV_per_atom": 6, "magnetic_order": "none"}, "notes_on_the_results": {"notes": ["Another cut of this face gives 0.71 J/m².", "The remaining notes are on the crystal's structure and ground state.", "The crystal lies 6 meV per atom above another structure of this formula, one built by analogy with a form of Pd₃Pb₂Te₂, in space group Pmmn."]}, "run_times": {"this_property": ["The learned potential PET-OMat, first guess at the structure, which DFT may not use (7 atoms): 8 s on 4 vCPUs (Intel Xeon).", "The learned potential PET-OMat, screening and relaxations of candidate slabs, 3 runs (at most 112 atoms): from 47 s (1 face) to 4.1 min (12 faces) on 16 vCPUs (Intel Xeon), summing to 5.9 min.", "r²SCAN relaxation in a fixed cell, 4 runs (cell with vacuum): from 71 s (42 atoms, 24 k-points, 6 steps) to 3.0 min (56 atoms, 21 k-points, 6 steps) on 16 vCPUs (AMD EPYC), summing to 7.2 min.", "r²SCAN single point, 7 runs: from 37 s (14 atoms, 756 k-points) to 2.9 min (56 atoms, 50 k-points, cell with vacuum) on 16 vCPUs (AMD EPYC), summing to 9.1 min.", "r²SCAN single point (7 atoms, 1,440 k-points): 1.9 min on 4 vCPUs (AMD EPYC).", "Together these used 6.1 vCPU-hours.", "These runs were for 4 cuts of its faces together."]}}